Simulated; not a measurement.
{"formula": "NiIr3", "space_group": "I4/mmm", "property": "relaxed structure and formation energy", "method": {"name": "r²SCAN", "program": "dft", "known_error": "On magnetic metals in our tests, it missed measured formation enthalpies by 0.08 eV per atom and volumes by 2% on average. Its competing phases and elements may have used one too. Put on one zero, their energies agreed within 0.13 meV per atom in nine of ten, but about one magnetic run in fifty ended in another state."}, "notes": ["A learned potential took the relaxation's first steps, and DFT finished it. No distortion of lower symmetry was looked for, except any that an order of spins or orbitals brings, so the crystal may be unstable against one.", "The values with spin–orbit coupling rest on a further run, with no atom moved and the spins started along c. All the others leave it out.", "The hull is built from a list of measured and predicted phases of these elements, in the same method. Most of those were relaxed by a learned potential and then loosely by DFT, which in a few left the potential's cell as it was.", "In our tests the cohesive energies of 22 transition metals missed by 0.4 eV per atom on average, and a compound carries its elements' errors in proportion.", "The states at the Fermi level are averaged over about 0.1 eV.", "A label such as Ir1 counts that element's sites, in the structure's order.", "The formation energy is relative to ferromagnetic fcc Ni and fcc Ir.", "The relaxed crystal is itself among the listed phases, one from the Materials Project.", "r²SCAN can give a metal moments that are too large, or that the real one lacks, and can choose the wrong order."], "values": {"formation_energy_eV_per_atom": 0.008, "energy_above_hull_meV_per_atom": 18, "cohesive_energy_eV_per_atom": 6.5, "band_gap_eV": 0.0, "states_at_fermi_level_per_eV_per_atom": 1.0, "unenhanced_sommerfeld_coefficient_mJ_per_K2_per_mol_of_atoms": 2.35, "density_g_per_cm3": 19.65, "volume_Å3_per_atom": 13.42, "magnetic_order": "ferromagnetic", "kind_of_order_is_decided_in_this_method": true, "net_moment_μB_per_formula_unit": 1.26, "formation_energy_with_spin_orbit_eV_per_atom": 0.001, "band_gap_with_spin_orbit_eV": 0.0, "states_at_fermi_level_with_spin_orbit_per_eV_per_atom": 1.03, "dimensions_of_bonding": 3, "is_polar": false, "nearest_neighbours_Å": {"Ir–Ir": 2.66, "Ni–Ir": 2.66}, "neighbours": {"Ni": "12 Ir (4 at 2.66 and 8 at 2.67 Å) [cuboctahedron]", "Ir1": "4 Ni at 2.66 Å and 8 Ir at 2.67 Å [cuboctahedron]", "Ir2": "8 Ir (4 at 2.66 and 4 at 2.67 Å) and 4 Ni at 2.67 Å [cuboctahedron]"}, "shortest_distances_of_other_pairs_Å": {"Ni–Ni": 3.77}, "lowest_mixture_of_other_formulas": [{"formula": "NiIr", "space_group": "I4_1/amd", "share_of_atoms": 0.5, "formation_energy_eV_per_atom": -0.021, "structure_is_from": "Alexandria"}, {"formula": "Ir", "share_of_atoms": 0.5}], "energy_above_that_mixture_meV_per_atom": 18}, "structure": {"cell": {"a": 3.769, "c": 7.561}, "sites": [["Ni", "2a", 0, 0, 0], ["Ir", "2b", 0, 0, 0.5], ["Ir", "4d", 0, 0.5, 0.25]], "relaxed_in": "r²SCAN", "before_relaxation": {"source": "a calculated one from the Materials Project", "space_group": "I4/mmm", "cell": {"a": 3.762, "c": 7.603}, "sites": [["Ni", "2a", 0, 0, 0], ["Ir", "2b", 0, 0, 0.5], ["Ir", "4d", 0, 0.5, 0.25]]}}, "notes_on_the_results": {"notes": ["Learned potentials relaxed some other structures of this formula and put them higher, and DFT didn't calculate them. The nearest are in space groups P-6m2 and Pm-3m, and are estimated to lie about 80 and 85 meV per atom higher."]}, "run_times": {"relaxation_and_ground_state": ["r²SCAN single point, 4 runs (4 atoms): from 5 s (864 k-points, spin-polarised, light settings) to 6 s (1,024 k-points, spin-polarised, light settings) on 4 vCPUs (AMD EPYC), summing to 23 s.", "r²SCAN single point, 5 runs (spin-polarised): from 8 s (8 atoms, 512 k-points, light settings) to 2.0 min (16 atoms, 1,200 k-points) on 16 vCPUs, summing to 3.5 min.", "r²SCAN relaxation (4 atoms, 800 k-points, spin-polarised, 5 steps): 14 s on 4 vCPUs (AMD EPYC).", "r²SCAN relaxation, 4 runs (spin-polarised): from 10 s (4 atoms, 3,888 k-points, 5 steps) to 28 s (16 atoms, 200 k-points, 4 steps) on 16 vCPUs (AMD EPYC), summing to 66 s.", "r²SCAN single point, 2 runs (8 atoms, 432 k-points, spin-polarised, light settings): 28 s to 1.9 min each on 4 vCPUs (AMD EPYC).", "r²SCAN single point with band energies (4 atoms, 4,800 k-points, bands at 336 k-points, spin-polarised): 13 s on 16 vCPUs (AMD EPYC).", "r²SCAN single point with density of states (4 atoms, 15×15×15 k-mesh, spin-polarised): 9 s on 16 vCPUs (AMD EPYC).", "r²SCAN+SOC single point with density of states (4 atoms, 15×15×15 k-mesh): 85 s on 16 vCPUs (AMD EPYC).", "Together these used 1.9 vCPU-hours."]}}